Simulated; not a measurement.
{"formula": "CaY2Si2", "space_group": "P4/mbm", "property": "optical response and colour of a metal", "method": {"name": "r²SCAN", "program": "dft", "known_error": "In our tests on 21 metals, its reflectance near 633 nm missed the measured one by 4 percentage points in the median, but by 19 to 28 in copper, TiN and AuAl₂, and in an earlier test by 38 in VN."}, "notes": ["The spectrum is that of independent particles, without local fields or spin–orbit coupling. The free electrons' damping isn't calculated, but taken as 0.1 eV. The transitions between bands are smeared by 0.1 eV, and their lifetimes, which would smooth peaks and dips, are left out.", "A reflectance is a flat surface's at normal incidence, and the colour is that of its mirror reflection in daylight. They and ε are means over polarisations. The film is free-standing and has that mean ε, and the sunlight is AM1.5G. The sphere is far smaller than the wavelength, and a value for a range is a mean over photon energy. The dip is the lowest clear local minimum from 390 to 750 nm, and its place is only rough.", "The lowest plasmon is taken as the first energy at which ε₁ rises through zero with an ε₂ under 2, or under 5 if that zero is sharp. The strongest peak of energy loss can lie far higher. Over 8 eV ε₁ often grazes zero, so the plasmon can be many eV wide, and another zero could have counted. Its energy hasn't been tested against measurement."], "structure": {"cell": {"a": 7.522, "c": 4.273}, "sites": [["Ca", "2a", 0, 0, 0], ["Y", "4h", 0.1774, 0.6774, 0.5], ["Si", "4g", 0.3868, 0.8868, 0]], "relaxed_in": "r²SCAN", "starting_structure": "a guess, made by putting other elements into another crystal's structure, and relaxing or resizing it with learned potentials"}, "values": {"unscreened_plasma_energy_of_free_electrons_eV": 2.06, "least_unscreened_plasma_energy_over_polarisations_eV": 2.01, "polarisation_of_plasmon_and_onset": "none, as they are those of the mean ε", "lowest_plasmon_eV": 13.88, "interband_onset_eV": null, "reflectance_percent": {"450 nm": 45, "550 nm": 45, "633 nm": 47, "650 nm": 47}, "permittivity_at_633_nm": {"ε1": 5.8, "ε2": 17}, "dip_in_reflectance": {"wavelength_nm": 490, "reflectance_percent": 42}, "interband_ε2": {"0.5 eV": 14, "0.75 eV": 13, "1 eV": 15, "1.25 eV": 18, "1.5 eV": 21, "2 eV": 17, "3 eV": 14, "5 eV": 8.2}, "colour_CIELAB": {"L*": 73, "a*": 3, "b*": -1, "C*": 3}, "sunlight_absorbed_by_an_opaque_piece_percent": 54, "daylight_through_a_10_nm_film_percent": 29, "width_of_hyperbolic_range_eV": 0.0, "absorption_of_a_small_sphere_in_water_um2_per_um3": {"400 to 700 nm": 14, "700 to 1350 nm": 4.2}, "mean_interband_ε2_from_800_to_2500_nm": 16}, "ground_state": {"method": "r²SCAN", "program": "dft", "energy_above_hull_meV_per_atom": 31, "magnetic_order": "none"}, "notes_on_the_results": {"notes": ["The free electrons' plasma energy is 2.06 eV (2.0 across c and 2.2 along c). The mean ε₁ first rises through zero at 0.42 eV, but with an ε₂ of 21 that is too damped to count as a plasmon. The lowest zero that is sharp, or has little loss, is the plasmon at 13.88 eV.", "Up to 8 eV, the mean ε₂ of the transitions between bands has a local peak of 22 at 1.4 eV. It is already over 1 at 0.3 eV, the lowest energy that is looked at, so no onset is given. A clear window, in which it stays under 1 just above the plasmon, is looked for only where the plasmon lies under 5 eV.", "At 633 nm, depending on the polarisation, it reflects 45% across c and 51% along c, a contrast of 6 points.", "The absorption of a small sphere of it in water has no strong, clear peak between 0.5 and 5 eV, but rises to 54 μm² per μm³ by 5 eV. The sphere's plasmon needs ε₁ near −3.5 and a small ε₂.", "From 4.37 eV to 5.10 eV, ε₁ is negative for one polarisation and positive for another, and that is the widest of several such stretches. But to count as hyperbolic it has to be larger in size than ε₂ in both, and no such range is 0.05 eV wide. Within that stretch it comes nearest at 4.48 eV, where ε is 0.72 + 5.7i across c and −1.0 + 8.9i along c."]}, "run_times": {"this_property": ["r²SCAN single point with independent-particle optics (10 atoms, 224 k-points, 112-point k-mesh for the optics, 140 bands, k·p interpolation between the k-points): 63 s on 4 vCPUs (AMD EPYC)."]}}